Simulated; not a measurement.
{"material": "amorphous In₅₃Al₂₅Sn₂₂ oxide", "family": "amorphous oxide semiconductors", "design": {"base": "In", "second": "Sn", "second_percent": 22, "third": "Al", "third_percent": 25, "fourth": null, "fourth_percent": 0}, "nominal_atomic_percent": {"Al": 9.58, "In": 20.31, "O": 61.69, "Sn": 8.43}, "method": "One cell of this glass, which learned potentials quenched from the melt and DFT then relaxed. One cell's values scatter about the glass's. Springs kept the hot anions from pairing. So fast a quench leaves more disorder than a real glass has, and the composition may really crystallise or unmix. VASP then calculated the cells in r²SCAN+rVV10 at one k-point, without spin. A cell counts as relaxed if no force is over 0.15 eV/Å. A learned potential proposes how the ions follow a strain or a field, and directions in which it slides are pinned. That can leave one cell's modulus a fifth too high. The moduli are Voigt's averages, an upper bound. Neighbours are counted within 1.32 times the cation's usual distance to its three nearest anions, and their means are over the cations. The mean bond length averages each kind of bond's median. The formation energy is from the elements' crystals and molecules, whose runs had their own cutoff and k-meshes, with no correction. The electrons' responses are plain r²SCAN's. The spectrum is of independent electrons on a finer mesh, with the empty bands raised by HSE06's shift. Tauc's line is fitted where α is 30,000 to 200,000 per cm, and no gap is given where it ends well below the cells' lowest transitions. The index is at 633 nm, from ε∞ in a finite field, with that spectrum's dispersion.", "check_against_measurements": {"summary": "Against measurements on dense films and bulk glasses of oxides and oxynitrides, this method's mean error, and its root-mean-square error in a change, were: density 1% low and 5% (45 cases); Young's modulus 18% low and 21% (29 cases); index 1% high and 3% (34 cases); dielectric constant κ 3% low and 37% (76 cases); Tauc gap 13% low and 23% (31 cases, and 1 with no value). Over amorphous materials of all sorts, they were 1% high and 2% for 50 bond lengths, and 1% high and 13% for 53 coordination numbers. No formation energy or thermal conductivity was compared.", "properties": {"density": {"bar": "met", "least_change_taken_as_resolved": "12%"}, "Young's modulus": {"bar": "missed, with an error in a change of 21% (23% among films), against a bar of 11% and 64% for predicting no change", "least_change_taken_as_resolved": "26%"}, "refractive index": {"bar": "missed, with an error in a change of 4.1% among films, against a bar of 3.5% and 19% for predicting no change", "least_change_taken_as_resolved": "7%"}, "dielectric constant κ": {"bar": "missed, with an error in a change of 37% (45% among films), against a bar of 15% and 90% for predicting no change", "least_change_taken_as_resolved": "57%"}, "mean bond length": {"bar": "missed, with an error in a change of 2.7% among films, against a bar of 2% and 22% for predicting no change", "least_change_taken_as_resolved": "4%"}, "mean coordination number": {"bar": "missed, with an error in a change of 13% (15% among films), against a bar of 10% and 69% for predicting no change", "least_change_taken_as_resolved": "17%"}}}, "atoms_in_the_cell": {"Al": 10, "In": 20, "O": 61, "Sn": 8}, "density_g_per_cm3": 5.921, "youngs_modulus_gpa": 114.311, "mean_coordination": 5.184, "mean_bond_length_angstrom": 2.042, "formation_energy_ev_per_atom": -2.137, "bulk_modulus_gpa": 110.302, "shear_modulus_gpa": 43.062, "failures": [], "structure_from_the_learned_potential": {"cubic_cell_side_angstrom": 10.824, "positions_angstrom": {"Al": [[2.639, 4.339, 10.824], [6.586, 0.465, 1.737], [5.632, 2.367, 9.709], [5.523, 10.331, 5.663], [8.375, 5.739, 3.852], [1.269, 4.732, 5.777], [1.177, 10.4, 3.111], [4.459, 2.953, 1.869], [10.165, 3.307, 3.911], [1.883, 1.445, 0.542]], "In": [[9.485, 8.775, 1.361], [0.211, 7.663, 4.277], [8.755, 3.628, 6.395], [0.783, 1.746, 8.714], [7.418, 6.784, 8.909], [1.205, 10.114, 6.408], [6.558, 2.458, 4.409], [9.543, 1.402, 1.386], [7.492, 0.947, 7.568], [8.882, 10.773, 4.235], [4.52, 7.907, 7.739], [3.019, 1.886, 5.095], [4.363, 6.756, 0.229], [2.551, 4.982, 2.936], [3.861, 0.526, 8.402], [3.96, 10.108, 1.729], [1.866, 9.225, 10.044], [8.205, 8.096, 5.924], [6.702, 9.752, 10.112], [5.535, 5.645, 5.572]], "O": [[6.577, 7.133, 6.98], [1.436, 5.872, 4.451], [3.525, 5.444, 9.683], [3.291, 8.512, 0.539], [4.087, 6.277, 4.114], [9.978, 1.692, 3.407], [2.278, 1.098, 7.092], [8.495, 5.622, 2.08], [10.021, 9.354, 5.354], [1.207, 5.475, 7.352], [8.85, 5.081, 7.906], [4.413, 2.748, 8.485], [4.665, 8.92, 3.346], [5.647, 7.886, 9.542], [1.71, 8.176, 5.87], [5.645, 3.213, 0.392], [7.178, 9.809, 5.323], [8.193, 1.65, 5.789], [3.942, 4.926, 1.369], [10.592, 7.216, 2.181], [1.569, 5.43, 0.901], [2.735, 3.758, 6.097], [6.872, 6.631, 4.2], [0.243, 4.122, 2.695], [0.531, 7.798, 9.216], [10.333, 10.237, 2.611], [1.639, 0.354, 4.609], [9.205, 7.646, 7.828], [7.949, 0.314, 0.603], [2.991, 2.745, 0.734], [0.253, 1.918, 0.125], [4.964, 1.04, 4.947], [8.052, 10.085, 8.525], [10.79, 3.588, 5.536], [5.626, 0.012, 7.352], [8.4, 8.236, 10.377], [4.121, 5.944, 7.095], [6.524, 3.893, 5.967], [9.394, 6.585, 5.005], [7.399, 0.985, 3.169], [3.337, 3.073, 3.377], [8.13, 8.767, 2.947], [4.963, 1.143, 1.937], [1.836, 3.568, 9.26], [10.724, 9.787, 10.769], [0.068, 10.574, 8.068], [7.254, 5.115, 10.103], [10.062, 5.235, 10.163], [6.023, 9.577, 1.314], [9.734, 2.581, 8.244], [5.963, 3.722, 2.827], [5.386, 0.607, 9.96], [3.11, 9.3, 8.347], [6.103, 6.587, 1.36], [7.182, 2.532, 8.88], [2.117, 0.265, 1.813], [4.456, 8.922, 5.889], [8.563, 4.033, 4.241], [8.587, 3.286, 0.741], [2.294, 0.54, 9.902], [1.857, 8.749, 3.278]], "Sn": [[8.707, 3.709, 9.581], [6.908, 4.583, 1.242], [6.349, 7.997, 2.74], [10.582, 6.169, 8.412], [9.782, 9.222, 9.074], [3.234, 4.342, 7.992], [3.245, 8.007, 4.565], [10.461, 5.41, 1.33]]}}, "structure_relaxed_by_dft": {"cubic_cell_side_angstrom": 10.8, "positions_angstrom": {"Al": [[2.645, 4.329, 10.794], [6.573, 0.478, 1.714], [5.61, 2.353, 9.699], [5.503, 10.304, 5.66], [8.361, 5.721, 3.841], [1.276, 4.738, 5.759], [1.167, 10.382, 3.101], [4.454, 2.953, 1.872], [10.159, 3.294, 3.895], [1.873, 1.449, 0.534]], "In": [[9.451, 8.75, 1.35], [0.198, 7.663, 4.258], [8.75, 3.618, 6.377], [0.774, 1.742, 8.689], [7.393, 6.768, 8.888], [1.203, 10.088, 6.398], [6.54, 2.445, 4.402], [9.517, 1.395, 1.378], [7.481, 0.942, 7.546], [8.864, 10.756, 4.233], [4.502, 7.89, 7.722], [3.008, 1.888, 5.087], [4.354, 6.749, 0.235], [2.552, 4.981, 2.929], [3.843, 0.517, 8.381], [3.947, 10.095, 1.734], [1.852, 9.21, 10.033], [8.186, 8.081, 5.909], [6.671, 9.717, 10.085], [5.526, 5.619, 5.558]], "O": [[6.558, 7.119, 6.962], [1.436, 5.881, 4.438], [3.543, 5.427, 9.656], [3.284, 8.501, 0.545], [4.081, 6.254, 4.098], [9.993, 1.678, 3.395], [2.265, 1.106, 7.072], [8.489, 5.619, 2.071], [9.998, 9.339, 5.355], [1.21, 5.472, 7.338], [8.83, 5.07, 7.886], [4.398, 2.736, 8.471], [4.646, 8.891, 3.342], [5.623, 7.868, 9.524], [1.692, 8.149, 5.864], [5.645, 3.191, 0.407], [7.149, 9.784, 5.296], [8.193, 1.631, 5.766], [3.945, 4.915, 1.366], [10.581, 7.209, 2.168], [1.574, 5.428, 0.882], [2.741, 3.764, 6.073], [6.858, 6.605, 4.193], [0.261, 4.122, 2.687], [0.531, 7.769, 9.223], [10.302, 10.195, 2.611], [1.649, 0.344, 4.597], [9.196, 7.63, 7.799], [7.929, 0.315, 0.573], [2.991, 2.74, 0.732], [0.245, 1.934, 0.114], [4.952, 1.037, 4.949], [8.024, 10.049, 8.497], [10.785, 3.579, 5.52], [5.614, 10.794, 7.352], [8.373, 8.202, 10.351], [4.107, 5.935, 7.066], [6.527, 3.876, 5.97], [9.378, 6.559, 4.999], [7.402, 0.995, 3.139], [3.338, 3.076, 3.379], [8.125, 8.738, 2.959], [4.951, 1.145, 1.951], [1.828, 3.566, 9.239], [10.682, 9.785, 10.745], [0.054, 10.556, 8.047], [7.218, 5.097, 10.072], [10.038, 5.22, 10.14], [6.016, 9.559, 1.32], [9.702, 2.569, 8.218], [5.958, 3.723, 2.834], [5.351, 0.594, 9.958], [3.084, 9.274, 8.328], [6.098, 6.581, 1.362], [7.163, 2.51, 8.877], [2.1, 0.268, 1.8], [4.423, 8.911, 5.881], [8.556, 4.013, 4.22], [8.57, 3.283, 0.747], [2.283, 0.541, 9.875], [1.86, 8.735, 3.265]], "Sn": [[8.68, 3.696, 9.562], [6.891, 4.584, 1.242], [6.338, 7.986, 2.748], [10.557, 6.155, 8.398], [9.755, 9.201, 9.05], [3.226, 4.336, 7.97], [3.227, 7.976, 4.559], [10.447, 5.406, 1.32]]}}, "run_times": ["melt and quench on the learned potential PET-MAD-S 1.6 (with VASP's single points, to correct its pressure), 6 runs (99 to 102 atoms): 2,355 to 4,379 s each on 16 vCPUs (AMD EPYC, Intel Xeon).", "r²SCAN+rVV10 relaxation in VASP, 6 runs (99 to 102 atoms): 580 to 1,999 s each on 16 vCPUs (AMD EPYC, Intel Xeon).", "r²SCAN response to a field in VASP, 4 runs (99 to 102 atoms): 1,764 to 3,720 s each on 16 vCPUs (AMD EPYC).", "r²SCAN+rVV10 force constants in VASP, 4 runs (99 to 102 atoms): 751 to 2,643 s each on 16 vCPUs (AMD EPYC, Intel Xeon).", "r²SCAN+rVV10 elastic constants in VASP, 6 runs (99 to 102 atoms): 1,102 to 2,327 s each on 16 vCPUs (AMD EPYC, Intel Xeon).", "HSE06 levels in VASP, 4 runs (99 to 102 atoms): 320 to 398 s each on 16 vCPUs (AMD EPYC).", "r²SCAN optical spectrum in VASP, 4 runs (99 to 102 atoms): 1,649 to 3,348 s each on 16 vCPUs (AMD EPYC)."]}